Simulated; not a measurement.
{"formula": "NiSeO3·2H2O", "space_group": "P2_1/c", "property": "relaxed structure and formation energy", "method": {"name": "r²SCAN+U (U = 2.4 eV on Ni)", "program": "dft", "known_error": "On oxides and halides with a U in our tests, it missed measured formation enthalpies by 0.03 eV per atom and volumes by 1% on average. Its competing phases and elements may have used one too. Put on one zero, their energies agreed within 0.13 meV per atom in nine of ten, but about one magnetic run in fifty ended in another state."}, "notes": ["The hull is built from a list of measured and predicted phases of these elements, in the same method. Most of those were relaxed by a learned potential and then loosely by DFT, which in a few left the potential's cell as it was.", "The energies of the metals with a U, and of O₂, F₂ and Cl₂, each have a shift that is fitted to measured formation enthalpies.", "The formation energy leaves out zero-point energy, which matters with so much hydrogen.", "A label such as H1 counts that element's sites, in the structure's order.", "The formation energy is relative to Ni's fitted energy, H₂ molecules, trigonal Se and O₂'s fitted energy.", "Our list of phases has no other structure of this formula, so none was compared.", "Its gap is called direct or indirect in the zone of the magnetic cell, which is twice as large as the crystal's primitive cell and folds its bands.", "In our tests on oxides of divalent Mn or Ni, the gap in r²SCAN with a U was mostly too narrow, by up to 1.8 eV.", "r²SCAN+U can choose the wrong magnetic order, or give one to a crystal that really has none."], "caution": "Some of these results are doubtful; see the notes after them.", "values": {"formation_energy_eV_per_atom": -1.107, "energy_above_hull_meV_per_atom": 0, "band_gap_eV": 4.33, "gap_is_direct": true, "least_direct_gap_eV": 4.33, "density_g_per_cm3": 3.53, "volume_Å3_per_atom": 9.48, "magnetic_order": "antiferromagnetic", "kind_of_order_is_decided_in_this_method": true, "net_moment_μB_per_formula_unit": 0.0, "dimensions_of_bonding": 3, "is_polar": false, "nearest_neighbours_Å": {"H–O": 0.97, "Se–O": 1.7, "Ni–O": 2.01}, "neighbours": {"Ni": "6 O at 2.01 to 2.13 Å [NiO₆ octahedron, angles 82 to 102°]", "H1, H2 and H3": "1 O at 0.97 to 0.98 Å, facing 1 O at 1.77 to 1.97 Å (O–H···O 163 to 171°)", "H4": "1 O at 1.00 Å, facing 1 O at 1.69 Å (O–H···O 176°)", "Se": "3 O (1 at 1.70, 1 at 1.71 and 1 at 1.72 Å) [SeO₃ trigonal pyramid]", "O1": "1 Se at 1.71 Å and 1 Ni at 2.13 Å (Se–O–Ni 117°)", "O2": "1 Se at 1.72 Å and 2 Ni at 2.05 and 2.08 Å", "O3 and O4": "2 H at 0.97 to 1.00 Å (107 to 109° apart) and 1 Ni at 2.01 to 2.13 Å", "O5": "1 H at 1.69 Å (bonded to another atom), 1 Se at 1.70 Å and 1 Ni at 2.06 Å (Se–O–Ni 121°)"}, "shortest_distances_of_other_pairs_Å": {"Ni–Ni": 3.11}, "lowest_mixture_of_other_formulas": [{"formula": "Ni3(SeO3)3·H2O", "space_group": "P-1", "share_of_atoms": 0.545, "formation_energy_eV_per_atom": -1.096, "structure_is_from": "the Materials Project"}, {"formula": "H2O", "space_group": "Cmc2_1", "share_of_atoms": 0.455, "formation_energy_eV_per_atom": -1.094, "structure_is_from": "the Materials Project"}], "energy_above_that_mixture_meV_per_atom": -12}, "measured": ["Measured at an unlisted temperature: a = 6.441 Å, b = 8.746 Å, c = 9.105 Å and β = 125.32° (Neues Jahrbuch für Mineralogie, Monatshefte, page 353, 1990; COD 9009364). The relaxed volume is 0.3% smaller. In the measured cell, the relaxed fractional coordinates put every atom but H within 0.04 Å of its measured place, and every H within 0.36 Å. A measured place of H is often rough, above all where it was found with X-rays, which hardly see H and put it too near the atom that it is bonded to.", "Measured: density 3.51 g/cm³ (ahlfeldite).", "Measured: density 3.416 g/cm³ (298 K).", "Measured: formation enthalpy -275 kcal/mol for NiSeO3(H2O)2 (298 K, crystalline form).", "Measured: formation enthalpy -1.0688 eV/atom (298 K).", "Measured: formation enthalpy -1.084 eV/atom (298 K, crystalline form).", "Measured: volume 9.51 Å³/atom (diffraction)."], "structure": {"cell": {"a": 6.449, "b": 8.712, "c": 9.097, "beta": 125.31}, "sites": [["Ni", "4e", 0.1679, 0.1374, 0.0193], ["H", "4e", 0.0799, 0.1317, 0.6423], ["H", "4e", 0.308, 0.0758, 0.6332], ["H", "4e", 0.3049, -0.0164, 0.2969], ["H", "4e", 0.43, 0.1481, 0.3742], ["Se", "4e", 0.2349, 0.6528, 0.3363], ["O", "4e", 0.0902, 0.6715, 0.7641], ["O", "4e", 0.1402, 0.5935, 0.4692], ["O", "4e", 0.1578, 0.1408, 0.5765], ["O", "4e", 0.4078, 0.0642, 0.292], ["O", "4e", 0.4591, 0.2009, 0.0009]], "relaxed_in": "r²SCAN+U (U = 2.4 eV on Ni)", "before_relaxation": {"source": "a measured one from the Crystallography Open Database", "space_group": "P2_1/c", "cell": {"a": 6.441, "b": 8.746, "c": 9.105, "beta": 125.32}, "sites": [["Ni", "4e", 0.1656, 0.1382, 0.0181], ["H", "4e", 0.052, 0.123, 0.62], ["H", "4e", 0.303, 0.102, 0.652], ["H", "4e", 0.308, 0.002, 0.289], ["H", "4e", 0.497, 0.148, 0.397], ["Se", "4e", 0.2362, 0.6508, 0.3372], ["O", "4e", 0.0946, 0.6743, 0.765], ["O", "4e", 0.139, 0.5917, 0.4672], ["O", "4e", 0.1565, 0.1408, 0.5775], ["O", "4e", 0.408, 0.0666, 0.2911], ["O", "4e", 0.4592, 0.1974, 0.0008]]}}, "notes_on_the_results": {"notes": ["DFT reaches this structure both by itself and after a learned potential has taken the relaxation's first steps. No distortion of lower symmetry was looked for, except any that an order of spins or orbitals brings, so the crystal may be unstable against one.", "Through its 6 O, Ni shares an edge with 1 Ni, and corners with 4 Se. Through its 3 O, Se shares corners with 4 Ni.", "The relaxed crystal is itself among the listed phases, one from the Materials Project, and the Materials Project or the COD lists a sample in its space group.", "In rougher runs, whose k-points may differ, another magnetic order lies only 1.8 meV per Ni above the one that is given, and has a gap in r²SCAN+U that is about 0.4 eV narrower.", "Occupations of the d shells' natural orbitals, out of 1 for each spin, with U = 2.4 eV on Ni: Ni, majority 1.00 × 3, 0.99 × 2 and minority 1.00 × 3, 0.13, 0.12."]}, "run_times": {"relaxation_and_ground_state": ["The learned potential PET-OMat, first guess at the structure, which DFT may not use (44 atoms): 15 s on 4 vCPUs (AMD EPYC).", "r²SCAN+U single point, 21 runs (spin-polarised): from 12 s (44 atoms, 24 k-points) to 99 s (44 atoms, 96 k-points) on 16 vCPUs, summing to 9.9 min.", "r²SCAN+U single point (44 atoms, 24 k-points, light settings): 21 s on 4 vCPUs (AMD EPYC).", "r²SCAN+U relaxation, 2 runs (44 atoms, spin-polarised, 7 steps): 21 s (16 k-points) and 30 s (24 k-points) on 16 vCPUs (AMD EPYC).", "r²SCAN+U single point with band energies, 2 runs (88 atoms, 48 k-points, spin-polarised): 80 s (bands at 18 k-points) and 3.0 min (bands at 60 k-points) on 16 vCPUs (AMD EPYC).", "Together these used 4.1 vCPU-hours."]}}